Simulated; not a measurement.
{"title": "A matched pair for the selective deposition of Mo: MoO₂(acac)₂, with no inhibitor, on Mo(110) and on ZrO₂", "precursor": "MoO₂(acac)₂ [bis(acetylacetonato)dioxomolybdenum]", "co-reactant": "H₂ [hydrogen]", "series": ["Selective deposition: each precursor, with no inhibitor, on two surfaces. The first is bare Mo(110), and the second is hydroxylated monoclinic ZrO₂(-111), with 4.5 bridging OH per nm²", "Selective deposition: MoO₂(acac)₂ [bis(acetylacetonato)dioxomolybdenum], with no inhibitor, on two surfaces. The first is bare Mo(110), and the second is each member in turn"], "method": "Plane-wave PAW DFT, on periodic slabs. Learned potentials quenched any glass and proposed the poses and paths, and r²SCAN+rVV10 refined the lowest, so it gives the structures, bond lengths and charges. The other functionals' energies are single points on those structures, with hybrids only where the slab has a gap. A lower pose or path may exist, and only a few sorts of first reaction were searched.", "known_errors": "Such calculations failed our test of whether they predict a measured selectivity. A kinetic rule, which we fixed beforehand, turned their energies into a call of growth on one surface, on the other, or with no selectivity. It was right for 22 of 50 published cases (44%), where always saying “no selectivity” is right for 25. Of the 25 selective cases it got 6 and had 3 backwards, and it called 9 of the other 25 selective. Where all the functionals agreed it was right for 19 of 38. On 24 further cases it got 11, as does that same guess. This tests the slabs, the energies and that rule together, and says nothing of any one energy's accuracy. The simpler comparisons of rates that are given here weren't tested themselves, and neither they nor the methods' agreement should be read as a forecast of whether or where a film grows. Each surface is one small, ideal patch, which is taken to stay as it is. A rate is that of the most reactive site that was found, however scarce, so a face with few such sites can seem as reactive as one with many. Steps, grain boundaries, dirt, later reactions, the precursor's decomposition in the gas and the growth of nuclei are left out, so a ratio of first steps' rates isn't a film's selectivity. This method's transition states missed our check against measurements: r²SCAN+rVV10 put 18 of 19, mostly of small molecules on silicon and metals, lower against the gas than experiments do, and was off by 0.38 eV on average (76% of their mean size, or 3.7 decades in a rate at 250 °C), and rev-vdW-DF2 by 0.30 eV (59%). A second check judged r²SCAN+rVV10's mean errors by pass marks that we fixed beforehand. Its measurements are mostly of small molecules, and its desorptions mostly of weakly bound ones, near 200 K. The 55 free-energy barriers to desorption from metals were 22% off, mostly too high, which passes, but is no better than guessing one value for all (rev-vdW-DF2 was 30% off, mostly too low, and misses). Without Au and Ag r²SCAN+rVV10's error is 32%, which would miss. The 31 on bare oxides and graphite were 18% off, which passes (rev-vdW-DF2 was 29% off, and misses). The 20 prefactors of desorption were 1.5 decades off, mostly too high, which only just passes, but is no better than guessing one value for all. The 16 free-energy barriers to a first reaction on metals were 26% off, mostly too low, which misses (rev-vdW-DF2 was 26% off, mostly too low, and misses). The 14 free-energy barriers to a layer's decomposition on metals were 51% off, mostly too high, which misses, and is no better than guessing one value for all (rev-vdW-DF2 was 50% off, and misses). The worst was four times too high, in a perfect layer that left its fragments no free site, and 3 more layers gave no value. The 10 chances that a precursor reacts at a collision were 4.2 decades off, too high in 8, which misses, and is no better than guessing one value for all (rev-vdW-DF2 was 4.0 decades off, too high in 8, and misses). About half of those references are our estimates from the dose that saturates a face, whereas the calculation is for its best site. The 12 chances that H₂ or CH₄ reacts at a collision with a metal were 1.6 decades off, too high in 12, which passes (rev-vdW-DF2 was 1.0 decades off, too high in 10, and passes). The 43 full layers' densities were 27% off, which misses. On metals the outcome was right for 42 of 43 molecules that react on heating, and 18 of 27 that leave whole, which misses. Another 5 of its slowest cases hadn't ended. No rate was checked for a precursor of Mo, Ru or Hf, on a native oxide, or for any precursor on a layer.", "definitions": "Energies are electronic ones, in eV, with no zero-point term. A binding energy, a top and a reaction energy count from the surface and the molecule apart, and are negative where they lie lower. A reaction's top is its highest saddle, or what stands in for one, and its products may lie higher still. Its barrier is that top above the whole molecule's bound state, as it's given. No barrier was searched between that state and the gas or a path's start, so the desorption barrier is taken as the binding's size. A reaction's values are those of the site where its path was followed, and its product may lie lower at another. A table of the fastest reaction's rates takes each method's own fastest at each temperature. A star marks what is bound to the surface, and ·H a molecule or ligand that has taken up a hydrogen.", "rates": {"about": "Rates are by transition-state theory, from each named method's energies on r²SCAN+rVV10's structures, with a value for each temperature. The spread is the range of the methods' logarithms. rev-vdW-DF2 and optB88-vdW are close kin, so their agreement shows little. Gases are ideal, with their translation, rigid rotation, symmetry number and spin. Calculated vibrations are r²SCAN+rVV10's harmonic ones, of the whole molecule and of the surface's light atoms that it engages. A small imaginary one counts as real, and any under 50 cm⁻¹ is raised to that. Estimated vibrations come from a rule of ours, which turns a gas's rigid motions into soft vibrations and is fitted to calculated ones, so their prefactors are only typical ones. On 919 calculated states, most of them outside that fit, it misses the free energy's thermal part by 12% on average (about 13-fold in a rate at 280 °C), and by far more with bulky ligands, so it's shifted to match a like calculated state where there is one. Where H₂ meets a precursor's fragment, the estimate for a top or an added product is instead the median of the like calculated ones, which misses those by 7% on average. Every site is taken to cover 0.2 nm², to match the calculated one, to ignore its neighbours and to trap each molecule that strikes it while it's empty. Desorption follows from that by detailed balance. “At once” marks a constant over kT/h, about 10¹³ s⁻¹, where this theory fails and no spread is given. A reaction's rate is how fast an unreacted site is converted for good, if that were its only reaction. A product can fall back until its by-product leaves, or until a further step uses it up, which is assumed to take a second. Only the time that a site spends unreacted is counted, so a rate can exceed that step's. An H atom that splits off an arriving molecule on a metal is assumed not to return. The rate includes the wait for a molecule, so it can't exceed the collisions, and methods that all reach that limit may still differ on the barrier. Tunnelling, other conformers and a weakly bound molecule's free gliding are left out, so the spread isn't the whole error. These are single steps on an ideal face, and not rates of growth.", "celsius": [150, 250, 350], "pressures_Pa": {"precursor": 10, "co-reactant": 100}}, "surfaces": {"Mo(110)": {"is": "bare Mo(110)", "work_function_eV": {"r²SCAN+rVV10": 4.75}}, "ZrO₂": {"is": "hydroxylated monoclinic ZrO₂(-111), with 4.5 bridging OH per nm²", "note": "Every OH bridges two Zr, whereas half of those on the like face of HfO₂ are terminal, so the two differ in their sites as well as their cation.", "slab's_band_edges_from_the_vacuum_eV": {"r²SCAN+rVV10": {"highest_filled": -6.52, "lowest_empty": -2.09}, "HSE06-D3(BJ)": {"highest_filled": -7.22, "lowest_empty": -1.67}}}}, "precursor_on_the_clean_surfaces": {"Mo(110)": {"cell": "1.54 nm², 88 atoms before the gas, 3×3 k-points and 540 eV", "doubts": ["Some of these results are doubtful; see the notes after them."], "whole_molecule": {"held_by": "3 bonds between its Mo and the face's Mo, 7 bonds between its O and the face's Mo and 4 bonds between its C and the face's Mo", "shortest_distances_Å": {"its Mo to the face's Mo": 2.65, "its O to the face's Mo": 2.0, "its C to the face's Mo": 2.25}, "its_most_stretched_bond": "Mo–O, by 22%", "bader_charge_of_the_bound_molecule_e": -2.66, "binding_energy_eV": {"r²SCAN+rVV10": -6.31, "rev-vdW-DF2": -5.73, "optB88-vdW": -5.69, "spread": "0.62 eV (10%)"}, "vibrations": "calculated", "desorption": {"log10_prefactor_per_second_at_250_C": 22.5, "log10_rate_constant_per_second": {"r²SCAN+rVV10": [-52.9, -38.5, -28.7], "rev-vdW-DF2": [-46.1, -32.9, -24.1], "optB88-vdW": [-45.5, -32.5, -23.7], "spread": [7.4, 6.0, 5.0]}}}, "fastest_reaction_by_r²SCAN+rVV10_at_250_C": {"equation": "MoO₂(acac)₂ → C₁₀H₁₃MoO₆* + H*, by C–H scission", "doubts": ["Some of these results are doubtful; see the notes after them."], "sort": "scission of one of its C–H bonds", "lengths_at_its_top_Å": {"C–H, parting": 1.47}, "bader_charge_of_the_gas's_atoms_at_its_end_e": -3.12, "barrier_eV": "Its top lies below the bound state that is given.", "top_eV": {"r²SCAN+rVV10": -6.53, "rev-vdW-DF2": -5.83, "optB88-vdW": -5.74, "spread": "0.79 eV (12%)"}, "reaction_energy_eV": {"r²SCAN+rVV10": -7.45, "rev-vdW-DF2": -6.67, "optB88-vdW": -6.62, "spread": "0.83 eV (11%)"}, "vibrations": "calculated", "notes_on_the_results": {"doubts": ["Its reaction energy is that of a lower form of the product, to which no way was calculated."]}}, "log10_rate_of_the_fastest_reaction_per_site_per_second": {"r²SCAN+rVV10": [4.2, 4.1, 4.1], "rev-vdW-DF2": [4.2, 4.1, 4.1], "optB88-vdW": [4.2, 4.1, 4.1], "spread": [0.0, 0.0, 0.0]}, "other_reactions": [{"equation": "MoO₂(acac)₂ → MoO(acac)₂* + O*", "doubts": ["Some of these results are doubtful; see the notes after them."], "r²SCAN+rVV10": {"top_eV": -6.34, "reaction_energy_eV": -7.48}, "notes_on_the_results": {"doubts": ["Another proposed path, which might be lower, came to nothing in DFT.", "Its top has no imaginary vibration among the atoms that were moved, so it's very flat, or needs more of the face to move.", "One of its bonds parts where no saddle was located, so its saddle is that of another stage.", "In its product's settled form a further bond (Mo–O) is 33% longer than in the gas, and so has all but parted.", "Its reaction energy is that of a lower form of the product, to which no way was calculated."]}}], "notes_on_the_results": {"doubts": ["The bound molecule has a bond far longer than in the gas (Mo–O, by 22%), so it's only loosely called whole.", "One of its paths starts from a minimum at about -6.7 eV in r²SCAN+rVV10, which lies below the bound molecule but wasn't counted as whole. A molecule that settles there is held more firmly, and may face higher barriers, than is given."]}}, "ZrO₂": {"cell": "1.33 nm², 126 atoms before the gas, 1×1 k-points and 540 eV", "doubts": ["Some of these results are doubtful; see the notes after them."], "whole_molecule": {"held_by": "1 bond between its Mo and the face's O, 3 bonds between its O and the face's Zr and 2 hydrogen bonds between its O and the face's H", "shortest_distances_Å": {"its Mo to the face's O": 1.99, "its O to the face's Zr": 2.28, "its O to the face's H": 1.82}, "its_most_stretched_bond": "Mo–O, by 10%", "bader_charge_of_the_bound_molecule_e": -0.22, "binding_energy_eV": {"r²SCAN+rVV10": -2.19, "rev-vdW-DF2": -1.69, "optB88-vdW": -2.02, "HSE06-D3(BJ)": -2.16, "ωB97M-V": -2.06, "spread": "0.50 eV (23%)"}, "vibrations": "calculated", "desorption": {"log10_prefactor_per_second_at_250_C": 21.1, "log10_rate_constant_per_second": {"r²SCAN+rVV10": [-3.8, 1.0, 4.2], "rev-vdW-DF2": [2.2, 5.8, 8.2], "optB88-vdW": [-1.8, 2.6, 5.6], "HSE06-D3(BJ)": [-3.5, 1.2, 4.4], "ωB97M-V": [-2.3, 2.2, 5.2], "spread": [6.0, 4.8, 4.0]}}}, "fastest_reaction_by_r²SCAN+rVV10_at_250_C": {"equation": "O–H* + MoO₂(acac)₂ → O–MoO₂(acac)* + Hacac", "sort": "exchange of its acac with the face's O–H", "lengths_at_its_top_Å": {"O–H, parting": 0.98, "H–O, forming": 1.74, "Mo–O, forming": 2.03}, "barrier_eV": {"r²SCAN+rVV10": 1.0, "rev-vdW-DF2": 0.81, "optB88-vdW": 0.83, "HSE06-D3(BJ)": 0.84, "ωB97M-V": 0.95, "spread": "0.19 eV (19%)"}, "top_eV": {"rev-vdW-DF2": -0.88, "HSE06-D3(BJ)": -1.32, "ωB97M-V": -1.11}, "reaction_energy_with_the_by_product_in_the_gas_eV": {"r²SCAN+rVV10": -1.94, "rev-vdW-DF2": -1.68, "optB88-vdW": -1.73, "HSE06-D3(BJ)": -2.2, "ωB97M-V": -1.8, "spread": "0.52 eV (27%)"}, "desorption_barrier_of_the_by_product_eV": {"r²SCAN+rVV10": 0.9, "rev-vdW-DF2": 0.73, "optB88-vdW": 0.97, "HSE06-D3(BJ)": 0.87, "ωB97M-V": 0.96, "spread": "0.24 eV (27%)"}, "vibrations": "calculated and estimated", "log10_prefactor_per_second_at_250_C": 14.3}, "log10_rate_of_the_fastest_reaction_per_site_per_second": {"r²SCAN+rVV10": [4.0, 4.1], "rev-vdW-DF2": [4.1, 4.0, 3.5], "optB88-vdW": [4.1, 4.1, 4.1], "HSE06-D3(BJ)": [4.0, 4.1, 4.1], "ωB97M-V": [3.2, 4.1, 4.1]}, "other_reactions": [{"equation": "MoO₂(acac)₂ → MoC₁₀H₁₄O₆*, with new covalent bonds", "no_result": "DFT followed it, but its top, its product or its rate was unsound, so its values are left out. As calculated it wasn't clearly faster than those that are given, though it might be."}, {"equation": "MoO₂(acac)₂ → MoO₂(acac)* + acac*", "doubts": ["Some of these results are doubtful; see the notes after them."], "r²SCAN+rVV10": {"top_eV": -1.16, "reaction_energy_eV": -3.15}, "notes_on_the_results": {"doubts": ["Its saddle is very loose, or another motion's.", "A path with a saddle 0.29 eV lower was passed over, for its poorer product or its other stages.", "Its reaction energy is that of a lower form of the product, to which no way was calculated."]}}, {"equation": "O–H* + MoO₂(acac)₂ → O–MoO(OH)(acac)₂*", "doubts": ["Some of these results are doubtful; see the notes after them."], "r²SCAN+rVV10": {"top_eV": -0.69, "reaction_energy_eV": -2.03}, "notes_on_the_results": {"doubts": ["At 250 °C its product mostly falls back.", "On its path the molecule comes near its periodic image, so the values include that contact.", "Its reaction energy is that of a lower form of the product, to which no way was calculated."]}}], "notes_on_the_results": {"doubts": ["The face has rearranged under the bound molecule, in that 1 of its Zr–O bonds parted. The binding includes that, and no barrier to it was searched for.", "D3's coefficients for Mo switch near these structures, by a step of about 0.12 eV for each such atom, so HSE06-D3(BJ)'s values are less sure."]}}}, "co_reactant_on_the_clean_surface": {"Mo(110)": {"cell": "1.12 nm², 64 atoms before the gas, 3×3 k-points and 510 eV", "whole_molecule": {"held_by": "2 bonds between its H and the face's Mo", "shortest_distances_Å": {"its H to the face's Mo": 1.88}, "its_most_stretched_bond": "H–H, by 17%", "bader_charge_of_the_bound_molecule_e": -0.17, "binding_energy_eV": {"r²SCAN+rVV10": -0.5, "rev-vdW-DF2": -0.4, "optB88-vdW": -0.35, "spread": "0.15 eV (30%)"}, "vibrations": "calculated", "desorption": {"log10_prefactor_per_second_at_250_C": 14.5, "log10_rate_constant_per_second": {"r²SCAN+rVV10": [9.2, 10.2, 10.9], "rev-vdW-DF2": [10.3, 11.1, 11.7], "optB88-vdW": [10.9, 11.6, 12.1], "spread": [1.7, 1.4, 1.2]}}}, "fastest_reaction_by_r²SCAN+rVV10_at_250_C": {"equation": "H₂ → H* + H*", "sort": "scission of its H–H bond", "lengths_at_its_top_Å": {"H–H, parting": 1.06}, "bader_charge_of_the_gas's_atoms_at_its_end_e": -0.98, "barrier_eV": {"r²SCAN+rVV10": 0.05, "rev-vdW-DF2": 0.07, "optB88-vdW": 0.08, "spread": "0.03 eV"}, "top_eV": {"r²SCAN+rVV10": -0.45, "rev-vdW-DF2": -0.34, "optB88-vdW": -0.27, "spread": "0.18 eV (40%)"}, "reaction_energy_eV": {"r²SCAN+rVV10": -1.62, "rev-vdW-DF2": -1.41, "optB88-vdW": -1.33, "spread": "0.29 eV (18%)"}, "vibrations": "calculated"}, "log10_rate_of_the_fastest_reaction_per_site_per_second": {"r²SCAN+rVV10": [6.3, 6.2, 6.2], "rev-vdW-DF2": [6.3, 6.2, 6.1], "optB88-vdW": [6.2, 6.2, 6.1], "spread": [0.1, 0.0, 0.1]}}}, "co_reactant_on_what_the_precursor_leaves_at_250_C": {"ZrO₂": {"the_fragment": "It's the product of O–H* + MoO₂(acac)₂ → O–MoO₂(acac)* + Hacac. The fragment is taken as given. By r²SCAN+rVV10 at 250 °C and 10 Pa it forms at 10^4.0 s⁻¹ for each site. ·H₂ marks a ligand that has taken up two hydrogens. An atom that is called the face's may be the fragment's.", "cell": "1.33 nm², 142 atoms before the gas, 1×1 k-points and 540 eV", "doubts": ["Some of these results are doubtful; see the notes after them."], "whole_molecule": {"held_by": "no bond or hydrogen bond, going by distances", "shortest_distances_Å": {"its H to the face's Zr": 2.57}, "bader_charge_of_the_bound_molecule_e": 0.01, "binding_energy_eV": {"r²SCAN+rVV10": -0.18, "rev-vdW-DF2": -0.14, "optB88-vdW": -0.17, "HSE06-D3(BJ)": -0.19, "ωB97M-V": -0.2, "spread": "0.06 eV (33%)"}, "vibrations": "calculated", "desorption": {"log10_prefactor_per_second_at_250_C": 13.7, "log10_rate_constant_per_second": {"r²SCAN+rVV10": [12.7, 12.9, 13.1], "rev-vdW-DF2": ["at once", "at once", "at once"], "optB88-vdW": [12.9, 13.0, "at once"], "HSE06-D3(BJ)": [12.6, 12.8, 13.0], "ωB97M-V": [12.6, 12.8, 12.9]}}}, "fastest_reaction_by_r²SCAN+rVV10_at_250_C": {"equation": "MoO₂(acac)* + H₂ → MoHO₂* + Hacac", "sort": "transfer of its hydrogen to the fragment's acac", "lengths_at_its_top_Å": {"H–H, parting": 0.95, "H–O, forming": 1.29, "Mo–H, forming": 1.9}, "barrier_eV": {"r²SCAN+rVV10": 1.51, "rev-vdW-DF2": 1.45, "optB88-vdW": 1.5, "HSE06-D3(BJ)": 1.51, "ωB97M-V": 1.7, "spread": "0.25 eV (17%)"}, "top_eV": {"r²SCAN+rVV10": 1.33, "rev-vdW-DF2": 1.31, "optB88-vdW": 1.32, "HSE06-D3(BJ)": 1.31, "ωB97M-V": 1.5, "spread": "0.19 eV (14%)"}, "reaction_energy_with_the_by_product_in_the_gas_eV": {"r²SCAN+rVV10": 1.62, "rev-vdW-DF2": 1.46, "optB88-vdW": 1.6, "HSE06-D3(BJ)": 1.42, "ωB97M-V": 1.36, "spread": "0.26 eV (16%)"}, "desorption_barrier_of_the_by_product_eV": {"r²SCAN+rVV10": 0.87, "rev-vdW-DF2": 0.69, "optB88-vdW": 0.86, "HSE06-D3(BJ)": 0.83, "ωB97M-V": 0.82, "spread": "0.18 eV (21%)"}, "vibrations": "calculated", "log10_prefactor_per_second_at_250_C": 11.5}, "log10_rate_of_the_fastest_reaction_per_site_per_second": {"r²SCAN+rVV10": [-12.7, -9.5, -7.4], "rev-vdW-DF2": [-12.4, -9.3, -7.2], "optB88-vdW": [-12.6, -9.5, -7.3], "HSE06-D3(BJ)": [-12.5, -9.4, -7.3], "ωB97M-V": [-14.4, -11.2, -8.8], "spread": [2.0, 1.9, 1.6]}, "other_reactions": [{"equation": "MoO₂(acac)* + H₂ → MoHO(OH)(acac)*", "r²SCAN+rVV10": {"top_eV": 1.27, "reaction_energy_eV": 0.41}, "notes_on_the_results": {"doubts": ["At 250 °C its product mostly falls back."]}}, {"equation": "MoO₂(acac)* + H₂ → (MoO₂(acac)·H₂)*, with its H–H bond parted", "doubts": ["Some of these results are doubtful; see the notes after them."], "r²SCAN+rVV10": {"top_eV": 1.62, "reaction_energy_eV": -0.3}, "notes_on_the_results": {"doubts": ["A path with a saddle 0.23 eV lower was passed over, for its poorer product or its other stages.", "Its reaction energy is that of a lower form of the product, to which no way was calculated."]}}], "notes_on_the_results": {"doubts": ["D3's coefficients for Mo switch near these structures, by a step of about 0.10 eV for each such atom, so HSE06-D3(BJ)'s values are less sure."]}}}, "comparison": {"about": "These are calculated steps on ideal slabs, and no forecast of whether or where a film grows, even where the methods agree. A rule that we built on such steps called 22 of 50 published cases of selective deposition rightly (44%), where always saying “no selectivity” gets 25. What follows comes from the same states as the rates above. The precursor's uptake is how often an empty site gains it for at least a second. Where the bound molecule stays that long, every collision is assumed to count, less any that a calculated saddle before that state turns back. Otherwise it's the collisions times the chance of its likeliest reaction that leaves its central atom there. It has a range where a product can fall back or carry that atom off, or where the whole molecule, if it ignored its neighbours, would fill most sites but leaves within a second, as the further step that uses that state up takes a second or no time. Where r²SCAN+rVV10 has a by-product leave within that second, its calculated exit is the further step, and gives no range.", "log10_of_the_precursor's_uptake_on_Mo(110)_over_that_on_ZrO₂": {"r²SCAN+rVV10": [0.0, 0.0, 0.0], "rev-vdW-DF2": [0.0, 0.1, 0.6], "optB88-vdW": [0.0, 0.0, 0.0], "spread": [0.0, 0.1, 0.6]}, "at_250_C": "By r²SCAN+rVV10, on Mo(110) the precursor binds by 6.3 eV and stays, and is assumed to be taken up at every collision, which is an upper limit, as any barrier on its way in is left out. On Mo(110) its bound state already has a bond far longer than in the gas, and so is partly reacted. On ZrO₂ the precursor is taken up by reacting (O–H* + MoO₂(acac)₂ → O–MoO₂(acac)* + Hacac), at about 10^4 s⁻¹. Its calculated uptake is within tenfold on the two by all 3 methods. It's over 1 s⁻¹ on both by all 3 methods."}, "run_times": {"about": "Measured hours of all the calculations that this pair draws on, most of which other records share. A card is a GPU.", "programs": ["dft", "dft", "PET-MAD-S 1.6.0", "simple-dftd3 1.7"], "r²SCAN+rVV10": {"core_hours": 1252.74}, "rev-vdW-DF2": {"core_hours": 109.78}, "optB88-vdW": {"core_hours": 110.89}, "HSE06-D3(BJ)": {"core_hours": 139.75, "card_hours": 0.01}, "ωB97M-V": {"core_hours": 496.18, "card_hours": 0.02}, "searches, and other runs": {"core_hours": 466.06, "card_hours": 0.36}}}